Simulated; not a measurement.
{"formula": "La2Ga3Al5", "space_group": "Ibam", "property": "optical response and colour of a metal", "method": {"name": "r²SCAN", "program": "dft", "known_error": "In our tests on 21 metals, its reflectance near 633 nm missed the measured one by 4 percentage points in the median, but by 19 to 28 in copper, TiN and AuAl₂, and in an earlier test by 38 in VN."}, "notes": ["The spectrum is that of independent particles, without local fields or spin–orbit coupling. The free electrons' damping isn't calculated, but taken as 0.1 eV. The transitions between bands are smeared by 0.1 eV, and their lifetimes, which would smooth peaks and dips, are left out.", "A reflectance is a flat surface's at normal incidence, and the colour is that of its mirror reflection in daylight. They and ε are means over polarisations. The film is free-standing and has that mean ε, and the sunlight is AM1.5G. The sphere is far smaller than the wavelength, and a value for a range is a mean over photon energy. The dip is the lowest clear local minimum from 390 to 750 nm, and its place is only rough.", "r²SCAN misplaces the f levels of La, so the transitions from or to them are unreliable.", "The lowest plasmon is taken as the first energy at which ε₁ rises through zero with an ε₂ under 2, or under 5 if that zero is sharp. The strongest peak of energy loss can lie far higher. Over 8 eV ε₁ often grazes zero, so the plasmon can be many eV wide, and another zero could have counted. Its energy hasn't been tested against measurement."], "structure": {"cell": {"a": 10.808, "b": 12.398, "c": 6.17}, "sites": [["La", "8j", 0.2431, 0.1262, 0], ["Ga", "4a", 0, 0, 0.25], ["Ga", "8j", 0.1403, 0.3811, 0], ["Al", "4b", 0.5, 0, 0.25], ["Al", "8g", 0, 0.2632, 0.25], ["Al", "8j", 0.1259, 0.871, 0]], "relaxed_in": "r²SCAN", "starting_structure": "a calculated one from the Alexandria database"}, "values": {"unscreened_plasma_energy_of_free_electrons_eV": 4.26, "least_unscreened_plasma_energy_over_polarisations_eV": 3.96, "polarisation_of_plasmon_and_onset": "along a", "lowest_plasmon_eV": 13.58, "interband_onset_eV": null, "reflectance_percent": {"450 nm": 60, "550 nm": 60, "633 nm": 61, "650 nm": 61}, "permittivity_at_633_nm": {"ε1": -4.2, "ε2": 27}, "dip_in_reflectance": {"wavelength_nm": 510, "reflectance_percent": 58}, "interband_ε2": {"0.5 eV": 60, "0.75 eV": 53, "1 eV": 51, "1.25 eV": 39, "1.5 eV": 31, "2 eV": 26, "3 eV": 21, "5 eV": 6.7}, "plasmonic_quality_−ε1/ε2_at_633_nm": 0.16, "colour_CIELAB": {"L*": 82, "a*": 2, "b*": 0, "C*": 2}, "sunlight_absorbed_by_an_opaque_piece_percent": 35, "daylight_through_a_10_nm_film_percent": 17, "width_of_hyperbolic_range_eV": 0.0, "absorption_of_a_small_sphere_in_water_um2_per_um3": {"400 to 700 nm": 11, "700 to 1350 nm": 4.1}, "mean_interband_ε2_from_800_to_2500_nm": 46}, "ground_state": {"method": "r²SCAN", "program": "dft", "energy_above_hull_meV_per_atom": 25, "magnetic_order": "none"}, "notes_on_the_results": {"notes": ["The free electrons' plasma energy is 4.26 eV (4.6 along a, 4.0 along b and 4.2 along c). The plasmon is given for light polarised along a, where the crystal conducts best. With the transitions between bands, the lowest plasmon lies at 13.58 eV, where that polarisation's ε₁ rises through zero and ε₂, with the free electrons' part, is 0.11.", "For light polarised along a, the ε₂ of the transitions between bands is already over 1 at 0.3 eV, the lowest energy that is looked at, so no onset is given. A clear window, in which it stays under 1 just above the plasmon, is looked for only where the plasmon lies under 5 eV.", "At 633 nm, depending on the polarisation, it reflects 57% along a, 62% along b and 63% along c, a contrast of 6 points.", "The absorption of a small sphere of it in water has no strong, clear peak between 0.5 and 5 eV, but rises to 70 μm² per μm³ by 5 eV. The sphere's plasmon needs ε₁ near −3.5 and a small ε₂.", "From 0.76 eV to 0.87 eV, ε₁ is negative for one polarisation and positive for another. But to count as hyperbolic it has to be larger in size than ε₂ in both, and no such range is 0.05 eV wide. Within that stretch it comes nearest at 0.80 eV, where ε is −18 + 44i along a, 1.7 + 62i along b and −3.6 + 66i along c."]}, "run_times": {"this_property": ["r²SCAN single point with independent-particle optics (20 atoms, 144 k-points, 244 bands, k·p interpolation between the k-points): 66 s on 16 vCPUs (AMD EPYC)."]}}